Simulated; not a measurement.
{"formula": "InGeF3", "space_group": "P2_1/m", "property": "refractive index and optical absorption", "method": {"name": "r²SCAN+rVV10 by independent particles, moved to HSE06's gap, without excitons, local fields, phonons or spin–orbit coupling", "program": "dft", "known_error": "In our tests on 54 crystals with direct gaps over 1.2 eV, it missed the refractive index measured below the gap by 3% on average, while Abbe numbers were about a quarter too high, and absorption near the edge was often only half the measured."}, "notes": ["Local fields would lower the index and the absorption most for light polarised perpendicular to its chains.", "The onsets share the error of HSE06's gap. In our tests on 31 oxides and halides of Zn, Cd, Ga, In, Ge, Sn or Sb, HSE06's gap was nearly always narrower than the measured one, by 0.55 eV on average.", "Coordinates of k are in the reciprocal axes of the conventional cell.", "The remaining notes are on the crystal's structure and ground state.", "The gap of a halide in r²SCAN+rVV10 is typically 25 to 35% too narrow, by our tests."], "caution": "The crystal's structure or ground state is in some doubt; see the notes after the results.", "values": {"refractive_index_at_long_wavelengths": 1.92, "electronic_permittivity": 3.67, "refractive_index_at_589_nm": 2.0, "refractive_index_at_589_nm_by_polarisation": {"at 30° from c": 1.95, "along b": 2.02, "at 47° from a": 2.02}, "birefringence_at_long_wavelengths": 0.058, "birefringence_at_589_nm": 0.072, "abbe_number": 15, "onset_of_direct_absorption_at_1_per_μm_eV": 4.09, "onset_above_band_gap_eV": 0.57, "onset_of_direct_absorption_at_10_per_μm_eV": 4.4, "direct_absorption_at_589_nm_per_μm": 0, "efficiency_of_an_ideal_solar_cell_0.5_μm_thick_by_direct_absorption_percent": 0.0}, "structure": {"cell": {"a": 4.661, "b": 5.807, "c": 7.015, "beta": 107.32}, "sites": [["In", "2e", 0.1203, 0.25, 0.3048], ["Ge", "2e", 0.4603, 0.25, 0.8346], ["F", "2e", 0.8069, 0.25, 0.7633], ["F", "4f", 0.2984, 0.0286, 0.6392]], "relaxed_in": "r²SCAN+rVV10", "starting_structure": "a calculated one from the Alexandria database"}, "ground_state": {"method": "r²SCAN+rVV10", "program": "dft", "energy_above_hull_meV_per_atom": 207, "magnetic_order": "none"}, "notes_on_the_results": {"notes": ["Every transition is moved up by 0.58 eV, which makes the least direct gap 3.77 eV, as in HSE06. The band gap in HSE06 is 3.52 eV, and without phonons nothing is absorbed between the two.", "The transition across r²SCAN+rVV10's least direct gap, at a point near k = (0.07, 0, −0.12), is forbidden or nearly so: its Kane energy 2|p|²/m is under 0.01 eV. The first transition at that point whose mean Kane energy is 1 eV or more lies 0.83 eV higher.", "Direct absorption that is under 1 per μm, but can still matter in a thick piece, begins at the least direct gap of 3.77 eV.", "Some polarisation reaches 1 per μm at 4.06 eV, and at 4.19 eV all of them do, a spread of 0.13 eV. The first polarisation lies perpendicular to the bc plane and the last at 3° from c, 87° apart.", "Up to 11 eV, the mean ε₂, smoothed by 0.1 eV, has a peak of 7.5 at 4.8 eV.", "The remaining notes are on the crystal's structure and ground state.", "The crystal's relaxation moved far from the starting structure."]}, "run_times": {"this_property": ["HSE06 single point with band energies (10 atoms, 48 k-points, bands at 2 k-points): 18 s on 16 vCPUs (AMD EPYC).", "r²SCAN+rVV10 single point with independent-particle optics, 2 runs (10 atoms, 96 k-points): 19 s (1 k-point for the optics, 18 empty bands) and 4.6 min (37 empty bands, k·p interpolation between the k-points) on 4 vCPUs (AMD EPYC).", "Together these used 24 vCPU-minutes."]}}